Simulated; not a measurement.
{"formula": "Zr5Sn3N", "space_group": "P6_3/mcm", "property": "surface energy and work function", "of": {"face": "(1 0 -1 1)", "terminations": ["ZrSn, with ZrSn at 0.40 Å and ZrSn at 0.81 Å beneath it as cut", "Zr, with N at 0.13 Å beneath it as cut"]}, "method": {"name": "r²SCAN on a slab", "program": "dft", "known_error": "In our r²SCAN tests, work functions were 0.2 eV too low on average and up to 0.7 (37 faces of 16 crystals), and five elements' mean surface energies within 21% of measurement; compounds' are untested."}, "notes": ["The surface stress is rough: in our test on one face of a metal, it went from 0.8 to 1.9 N/m with the mesh and the thickness.", "The cut breaks 22.8 Zr–Zr (2.89 to 3.69 Å), 21.6 Zr–Sn (2.95 to 3.29 Å), 3.8 Sn–Sn (3.30 Å) and 3.8 Zr–N (2.36 Å) bonds per nm², for the two new faces together.", "The slab's two sides differ, so its energy and stress are their means, and any pair of numbers is in the order of the terminations.", "The slab is bare and stoichiometric. A learned potential (PET-OMat) chose its cut and starting positions, from which r²SCAN relaxed it, with its middle held. A reconstruction may have been missed, and no other thickness was tried.", "The values leave out spin–orbit coupling."], "values": {"mean_surface_energy_J_per_m2": 1.58, "work_function_eV": [3.71, 3.37], "mean_tensile_surface_stress_averaged_over_directions_N_per_m": 1.6, "outer_atoms_move_out_from_slab_middle_A": [{"Sn": 0.01, "Zr": 0.05}, {"Zr": -0.36}]}, "structure": {"cell": {"a": 8.451, "c": 5.781}, "sites": [["Zr", "4d", "1/3", "2/3", 0], ["Zr", "6g", 0.2205, 0, 0.25], ["Sn", "6g", 0.5946, 0, 0.25], ["N", "2b", 0, 0, 0]], "relaxed_in": "r²SCAN", "starting_structure": "a calculated one from the Materials Project", "slab": {"atoms": 54, "thickness_A": 13.6, "surface_cell": {"a": 8.45, "b": 10.24, "gamma": 65.6}}}, "ground_state": {"method": "r²SCAN", "program": "dft", "energy_above_hull_meV_per_atom": 0, "magnetic_order": "none"}, "notes_on_the_results": {"notes": ["Another cut of this face gives 1.62 J/m², as the mean of its two sides.", "Another cut of this face gives 1.64 J/m²."]}, "run_times": {"this_property": ["The learned potential PET-OMat, first guess at the structure, which DFT may not use (18 atoms): 9 s on 4 vCPUs (Intel Xeon).", "The learned potential PET-OMat, screening and relaxations of candidate slabs, 4 runs (at most 112 atoms): from 67 s (1 face) to 5.2 min (12 faces) on 16 vCPUs (AMD EPYC), summing to 9.0 min.", "r²SCAN relaxation in a fixed cell, 6 runs (cell with vacuum): from 26 s (36 atoms, 25 k-points, 4 steps) to 8.4 min (108 atoms, 12 k-points, 6 steps) on 16 vCPUs, summing to 19 min.", "r²SCAN single point, 12 runs: from 14 s (18 atoms, 588 k-points) to 6.6 min (108 atoms, 24 k-points, cell with vacuum) on 16 vCPUs (AMD EPYC), summing to 24 min.", "Together these used 14 vCPU-hours.", "These runs were for 6 cuts of its faces together."]}}